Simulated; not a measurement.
{"formula": "Sr2Ag4In3Sn", "space_group": "P-4m2", "property": "electric field gradients and quadrupole couplings", "method": {"name": "r²SCAN", "program": "dft", "known_error": "In our tests on 74 crystals, 83 quadrupole couplings of various elements lay typically 10% from the measured ones, and within 25% four times in five, though small ones can be far off."}, "notes": ["The gradients are for atoms at rest. Vzz is the tensor's principal value of largest size. A coupling is the size of eQVzz/h, for the isotope's tabulated quadrupole moment Q (Stone, IAEA, INDC(NDS)-0833, 2021). A site's number counts its element's sites in the structure's order.", "Spin–orbit coupling is left out, which can move the gradients at and beside In and Sn. In our tests it moved some heavy elements' by next to nothing, and Bi's in Bi₂Se₃ by over half."], "caution": "Some of these results are doubtful; see the notes after them.", "values": {"sites": {"Sr": {"Vzz_1e21_V_per_m2": 1.24, "asymmetry": 0.59, "isotope": "87Sr", "quadrupole_coupling_size_MHz": 9.14, "highest_NQR_line_MHz": 1.48}, "Ag1": {"Vzz_1e21_V_per_m2": 1.91, "asymmetry": 0.0}, "Ag2": {"Vzz_1e21_V_per_m2": 2.28, "asymmetry": 0.0}, "Ag3": {"Vzz_1e21_V_per_m2": 1.74, "asymmetry": 0.25}, "In1": {"Vzz_1e21_V_per_m2": -9.12, "asymmetry": 0.0, "Vzz_axis": "along c", "isotope": "115In", "quadrupole_coupling_size_MHz": 170, "highest_NQR_line_MHz": 28.4}, "In2": {"Vzz_1e21_V_per_m2": 0.55, "asymmetry": 0.47, "Vzz_axis": "at right angles to c", "isotope": "115In", "quadrupole_coupling_size_MHz": 10.2, "highest_NQR_line_MHz": 1.67}, "Sn": {"Vzz_1e21_V_per_m2": -10.8, "asymmetry": 0.0}}}, "structure": {"cell": {"a": 4.715, "c": 11.492}, "sites": [["Sr", "2g", 0, 0.5, 0.2452], ["Ag", "1a", 0, 0, 0], ["Ag", "1b", 0.5, 0.5, 0], ["Ag", "2g", 0, 0.5, 0.6384], ["In", "1c", 0.5, 0.5, 0.5], ["In", "2g", 0, 0.5, 0.8755], ["Sn", "1d", 0, 0, 0.5]], "relaxed_in": "r²SCAN", "starting_structure": "a calculated one from the Alexandria database"}, "ground_state": {"method": "r²SCAN", "program": "dft", "energy_above_hull_meV_per_atom": 53, "magnetic_order": "none"}, "notes_on_the_results": {"notes": ["At In2, a coarser mesh of k-points changes the gradient by 23%.", "By Löwdin's projections, In1's p orbital along the axis of Vzz holds 0.92 electrons, and the two across it 0.68 each on average; In2's p orbital along the axis of Vzz holds 0.85 electrons, and the two across it 0.85 each on average. These counts move charge from anions to cations, so they compare only between sites with like neighbours, and to about 0.03 electron. In our tests such counts followed large changes of a gradient, but not always those of about 10%.", "At Sr, Ag1, Ag2, Ag3 and Sn, a coarser mesh of k-points may change the gradient by up to a quarter, or by 0.04 × 10²¹ V/m² where it is small."]}, "run_times": {"this_property": ["r²SCAN single point with electric field gradients, 2 runs (10 atoms): 17 s (726 k-points) and 28 s (1,440 k-points) on 16 vCPUs (AMD EPYC).", "r²SCAN single point (10 atoms, 384 k-points): 31 s on 4 vCPUs (AMD EPYC).", "Together these used 14 vCPU-minutes."]}}